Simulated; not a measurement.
{"molecule": "Si(nPr)", "what": "The cross section and rate for the ionisation of propylsilicon by electrons, with its polarisability, in the gas", "formula": "C3H7Si", "ligands": {"nPr": "propyl"}, "about": "Each species is calculated as one molecule in vacuum, in its lowest form found. Molecules are chosen to fill series, and some have never been made.", "series": ["The ions of SiX, in the gas", "The ions of SiHₙ(nPr), in the gas", "The ions of SiMeₙ(nPr), in the gas", "The ions of Si(nPr)Fₙ, in the gas", "The ions of Si(nPr)Clₙ, in the gas", "The ions of Si(nPr)(OMe)ₙ, in the gas"], "method": {"structure": "The lowest form found of the neutral, a doublet, from starts that the learned potential OrbMol-v2 proposed. It was relaxed in ωB97X-D3(BJ), in PySCF.", "cross_section": "The binary-encounter-Bethe (BEB) model of Kim and Rudd (Phys. Rev. A 50, 3954), a formula with no fitted constant, on the binding and kinetic energies of Hartree–Fock orbitals from PySCF 2.15.1. Those are in def2-TZVP. The level with the largest share (96%) of the orbital that ωB97X-D3(BJ)'s ion lacks is moved to ωB97M-V's vertical ionisation energy, as is any that lies above that, and the others keep Hartree–Fock's energies, which are often too deep. The rates depend strongly on those levels, so they're rougher than the peak. It's the total over all the ions that a collision gives, but leaves out excitation followed by autoionisation. Orbitals of like energies are listed together. Atoms beyond Ne have that basis uncontracted, and SBKJC core potentials, after Huo and Kim (Chem. Phys. Lett. 319, 576). Ionisation from those cores is left out.", "on_G₀W₀'s_levels": "The same sum, on ωB97X-D3(BJ)'s orbitals in that basis, with their binding energies from PySCF's G₀W₀ (density-fitted, by analytic continuation), and with no level moved. Each estimates a band of the photoelectron spectrum, without spin–orbit coupling, though beyond about 20 eV a real band often breaks up into satellites. Levels that DFT puts deeper than 40 eV only keep DFT's energies, and are marked so. A level's make-up is Löwdin's, in the free atoms' orbitals. Each spin has levels of its own, which only roughly stand for the ion's multiplets.", "dipole_and_polarisability": "ωB97M-V without its VV10 term, in PySCF, with all electrons in x2c-TZVPPall and diffuse functions. The polarisability is the electronic part alone, from the dipole in small static fields."}, "checks_against_measurements": ["On 13 measured peak cross sections of main-group molecules (etchants, CO2 and halides of Si, Ga, Ge and Sn), BEB on Hartree–Fock's levels is off by a mean of 1.54 Å² (20.6%), and it misses the limits that were set beforehand (20% in values, 50% in their differences, and 85% of those with the right sign). Its mean signed error is -9.8%, and its largest is 3.71 Å². Its differences between related molecules are 38% off, and 10 of the 11 that are clearly not zero have the right sign. On those 13, BEB on G₀W₀'s levels is off by 22.7%, and misses the limits too. On 7 more (alcohols, oxides of nitrogen and C2H2), which are too few to judge, the two are off by 12.5% and 20.6%, or 16.1% and 19.5% with a rough value for SiMe4.", "The rates, and the cross sections away from the peak, aren't checked.", "On 240 measured photoelectron bands up to 20 eV, of 50 small closed-shell molecules with no metal (matched in order), G₀W₀ is off by a mean of 0.24 eV (1.6%) and at most 1.0 eV, which passes the limit of 3% that was set beforehand. On 58 measured first bands of closed shells, many with heavy atoms, G₀W₀ is off by a mean of 0.15 eV (1.3%) and at most 0.5 eV, which passes the limit of 3% that was set beforehand. Radicals' aren't checked.", "On 16 measured polarisabilities (of hydrides, halides, three metallocenes and OsO4), ωB97M-V is off by a mean of 0.31 Å³ (3.6%), which passes the limit of 6% that was set beforehand, as do its trends. It had no case like this one, so this counts as unchecked."], "vertical_ionisation_energy_eV": {"ωB97M-V": 6.75, "PBE0-D3(BJ)": 7.03, "r²SCAN-D4": 7.11, "B2GP-PLYP-D3(BJ)": 6.89, "CCSD(T)": 6.96}, "Hartree–Fock_orbitals_[binding_eV,kinetic_eV,electrons]": [[7.4, 12.7, 1, "moved to the ionisation energy"], [9.3, 18.7, 1], [9.8, 21.9, 1], [13.1, 30.2, 3], [13.2, 32.9, 1], [13.6, 27.6, 2], [14.8, 23.0, 1], [15.1, 26.9, 2], [15.7, 20.8, 1], [16.6, 25.2, 2], [17.2, 22.2, 1], [17.6, 19.9, 1], [22.0, 32.4, 2], [25.3, 34.1, 2], [28.8, 34.2, 2], [305.3, 435.9, 6]], "BEB_cross_section_Å²": {"8 eV": 0.362, "10 eV": 0.99, "12 eV": 1.79, "15 eV": 3.1, "20 eV": 5.82, "30 eV": 9.45, "50 eV": 12.0, "70 eV": 12.3, "100 eV": 11.6, "200 eV": 8.77, "500 eV": 4.98, "1000 eV": 2.98}, "its_peak": {"eV": 64, "Å²": 12.3}, "BEB_rate_coefficient_for_Maxwellian_electrons_m³_per_s": {"kT = 2 eV": {"value": 1.1e-15, "with_the_methods'_highest_and_lowest_ionisation_energies": [9.3e-16, 1.1e-15]}, "kT = 3 eV": {"value": 5.6e-15, "with_the_methods'_highest_and_lowest_ionisation_energies": [4.9e-15, 5.6e-15]}, "kT = 5 eV": {"value": 2.5e-14, "with_the_methods'_highest_and_lowest_ionisation_energies": [2.3e-14, 2.5e-14]}, "kT = 10 eV": {"value": 1e-13, "with_the_methods'_highest_and_lowest_ionisation_energies": [9.9e-14, 1e-13]}}, "on_G₀W₀'s_levels": {"G₀W₀_levels_[binding_eV,kinetic_eV,electrons,make-up]": [[7.1, 13.1, 1, "94% Si 3p"], [9.2, 21.2, 1, "37% Si 3p, 28% C 2p"], [9.6, 22.9, 1, "35% Si 3p, 34% C 2p"], [12.4, 29.6, 2, "54% C 2p, 42% H 1s"], [12.4, 33.6, 2, "72% C 2p, 22% H 1s"], [12.9, 28.4, 2, "54% C 2p, 36% H 1s"], [14.1, 25.5, 3, "60% C 2p, 25% H 1s"], [14.6, 21.5, 1, "49% C 2p, 34% Si 3s"], [15.5, 25.5, 2, "69% C 2p, 26% H 1s"], [16.1, 20.7, 2, "62% C 2p, 20% H 1s"], [19.8, 33.0, 2, "34% H 1s, 32% C 2s"], [22.3, 34.8, 2, "48% C 2s, 29% H 1s"], [25.0, 34.8, 2, "63% C 2s, 25% H 1s"], [279.4, 435.5, 6, "99% C 1s", "DFT's"]], "BEB_cross_section_Å²": {"8 eV": 0.223, "10 eV": 0.824, "12 eV": 1.6, "15 eV": 3.18, "20 eV": 6.24, "30 eV": 10.3, "50 eV": 13.0, "70 eV": 13.2, "100 eV": 12.4, "200 eV": 9.37, "500 eV": 5.3, "1000 eV": 3.17}, "its_peak": {"eV": 63, "Å²": 13.2}, "BEB_rate_coefficient_for_Maxwellian_electrons_m³_per_s": {"kT = 2 eV": 9.7e-16, "kT = 3 eV": 5.3e-15, "kT = 5 eV": 2.6e-14, "kT = 10 eV": 1.1e-13}, "agreement": "Its first level, at 7.11 eV, is 5% above ωB97M-V's vertical ionisation energy. Its peak is 8% above that on Hartree–Fock's levels, and its rate at kT = 3 eV is 6% below theirs."}, "in_ωB97M-V": {"dipole_moment_D": 1.25, "mean_polarisability_Å³": 11.4}, "atoms_in_ωB97X-D3(BJ)_Å": "Si 0.000 0.000 0.000; C -0.073 3.397 0.315; C -0.013 2.486 1.539; C -0.747 1.164 1.287; H 0.444 4.343 0.487; H 0.396 2.914 -0.549; H -1.110 3.623 0.049; H 1.034 2.279 1.785; H -0.443 3.004 2.403; H -0.732 0.529 2.192; H -1.813 1.342 1.090", "run_times": ["ωB97X-D3(BJ) relaxations of a neutral species, with its vibrations, and its single points in four functionals and with spin–orbit coupling, and its ions at that structure, its Hartree–Fock orbitals and its dipole in small fields, in PySCF (11 atoms): 757 s on 4 vCPUs (Intel Xeon).", "ωB97X-D3(BJ) single points of a neutral and its cation, with the neutral's Hartree–Fock orbitals and G0W0 levels, in PySCF (11 atoms): 75 s on 4 vCPUs (AMD EPYC)."]}